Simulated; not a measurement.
{"formula": "CoP4O11", "space_group": "P2_1/c", "property": "effective masses", "method": {"name": "r²SCAN+U without spin–orbit coupling or phonons, as the bare bands' conductivity masses, averaged over each edge's carriers at 300 K", "program": "The DFT code and BoltzTraP2 26.3.1"}, "notes": ["A carrier's mass is the harmonic mean over directions.", "The distance to the next band is the least at one k-point, among the states within 0.1 eV of the edge.", "A density-of-states mass is that of one band with both spins which would hold as many carriers.", "The moments are held in their order, which a real crystal may have lost at 300 K. Another order, even of nearly the same energy, can halve or double a heavy mass.", "Values are capped at 50 mₑ. A heavier mass is only rough, and the interpolation's noise can make it far too light.", "These masses can depend strongly on the U, and with the same U two codes differed by a quarter in one of our tests. Real carriers in such a crystal may hop as small polarons, which are left out.", "Coordinates of k are in the reciprocal axes of the conventional cell.", "The remaining notes are on the crystal's structure and ground state.", "In our tests on oxides, the gap in r²SCAN with a U missed measured ones by 0.5 eV on average, and was about as often too wide as too narrow.", "r²SCAN+U can choose the wrong magnetic order, or give one to a crystal that really has none."], "caution": "Some of these results are doubtful; see the notes after them.", "structure": {"cell": {"a": 5.374, "b": 22.308, "c": 7.461, "beta": 110.2}, "sites": [["Co", "4e", 0.0044, 0.1141, 0.3707], ["P", "4e", 0.3077, 0.072, 0.8118], ["P", "4e", 0.3219, 0.6783, 0.5522], ["P", "4e", 0.3957, 0.6955, 0.9654], ["P", "4e", 0.4019, 0.0355, 0.2061], ["O", "4e", 0.0733, 0.076, 0.6396], ["O", "4e", 0.0862, 0.655, 0.4031], ["O", "4e", 0.1914, 0.6825, 0.0499], ["O", "4e", 0.2192, 0.0454, 0.3108], ["O", "4e", 0.2324, 0.0451, 0.9793], ["O", "4e", 0.2538, 0.6943, 0.7337], ["O", "4e", 0.3409, 0.5658, 0.2524], ["O", "4e", 0.3519, 0.1632, 0.4856], ["O", "4e", 0.4289, 0.1357, 0.8837], ["O", "4e", 0.4473, 0.5369, 0.7036], ["O", "4e", 0.462, 0.7334, 0.4974]], "relaxed_in": "r²SCAN+U (U = 2.3 eV on Co)", "starting_structure": "a measured one from the Crystallography Open Database"}, "values": {"electron_mass_mₑ": 35, "electron_masses_by_direction_mₑ": {"along a": 14, "normal to the ab plane": "over 50", "along b": "over 50"}, "electron_density_of_states_mass_mₑ": 13, "effective_density_of_conduction_states_at_300_K_per_cm3": 1.1e+21, "conduction_bottom_at": "zone-boundary point k = (0, 0, 0.5)", "distance_to_the_next_conduction_band_of_its_spin_eV": 0.0, "distance_to_the_conduction_bottom_of_the_other_spin_eV": 0.75, "hole_mass_mₑ": 9.4, "hole_masses_by_direction_mₑ": {"along a": 3.2, "normal to the ab plane": "over 50", "along b": "over 50"}, "hole_density_of_states_mass_mₑ": 8.9, "effective_density_of_valence_states_at_300_K_per_cm3": 6.7e+20, "valence_top_at": "zone-boundary point k = (0.5, 0, 0)", "distance_to_the_next_valence_band_of_its_spin_eV": 0.0, "distance_to_the_valence_top_of_the_other_spin_eV": 0.98}, "ground_state": {"method": "r²SCAN+U", "program": "dft", "energy_above_hull_meV_per_atom": 0, "magnetic_order": "ferromagnetic", "kind_of_order_is_decided_in_this_method": false}, "notes_on_the_results": {"notes": ["Electrons, whose edge lies at the zone-boundary point k = (0, 0, 0.5): 13.5 mₑ along a, 100 normal to the ab plane and 930 along b, with a harmonic mean of 35.3. Their density-of-states mass, that of one band with both spins which would hold as many carriers as all their valleys do, is 12.7 mₑ. Two bands of one spin meet at the edge. The other spin's edge lies about 0.75 eV higher.", "Holes, whose edge lies at the zone-boundary point k = (0.5, 0, 0): 3.20 mₑ along a, 230 normal to the ab plane and 1900 along b, with a harmonic mean of 9.45. Their density-of-states mass, that of one band with both spins which would hold as many carriers as all their valleys do, is 8.90 mₑ. Two bands of one spin meet at the edge. The other spin's edge lies about 0.98 eV lower.", "HSE06 puts the conduction bottom at Γ, so the electrons' masses may differ from these.", "The remaining notes are on the crystal's structure and ground state.", "The magnetic order is undecided, since the lowest states are too close to rank with confidence.", "The gap depends on the order: in r²SCAN+U and on the same k-points, another state, with opposed spins and no net moment, has a gap that is 0.14 eV wider."], "on_the_method": {"known_error": "We have no test on magnets or on bands as narrow as its electrons' and holes', whose masses depend strongly on the functional and the U, and whose real carriers often hop as small polarons."}}, "run_times": {"this_property": ["r²SCAN+U single point with band energies, 7 runs (64 atoms, 48 k-points, spin-polarised): from 62 s (bands at 1 k-point) to 5.5 min (bands at 160 k-points) on 16 vCPUs (AMD EPYC), summing to 25 min.", "BoltzTraP2, band interpolation and Boltzmann transport (64 atoms, 12 bands, 90 irreducible k-points): 3 s on 4 vCPUs (AMD EPYC).", "Together these used 6.6 vCPU-hours."]}}